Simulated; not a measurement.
{"formula": "K2U3Te4O18", "space_group": "P-1", "property": "refractive index and optical absorption", "method": {"name": "r²SCAN by independent particles, moved to HSE06's gap, without excitons, local fields, phonons or spin–orbit coupling", "program": "dft", "known_error": "In our tests on 54 crystals with direct gaps over 1.2 eV, it missed the refractive index measured below the gap by 3% on average, while Abbe numbers were about a quarter too high, and absorption near the edge was often only half the measured."}, "notes": ["The onsets share the error of HSE06's gap.", "The remaining notes are on the crystal's structure and ground state.", "The measured crystal that matches it was made under high pressure, and may be only metastable at normal pressure.", "Where empty 5f levels set the gap, that in r²SCAN can be far narrower than a hybrid functional's, and we haven't tested it against measurement.", "With spin–orbit coupling a gap in r²SCAN is usually too narrow, so it needn't be nearer the real one than the gap without."], "caution": "Some of these results are doubtful; see the notes after them.", "values": {"refractive_index_at_long_wavelengths": 1.99, "electronic_permittivity": 3.95, "refractive_index_at_589_nm": 2.04, "refractive_index_at_589_nm_by_polarisation": {"at 15° from c": 1.95, "perpendicular to the ac plane": 2.06, "at 6° from a": 2.11}, "birefringence_at_long_wavelengths": 0.165, "birefringence_at_589_nm": 0.159, "abbe_number": 23, "onset_of_direct_absorption_at_1_per_μm_eV": 3.84, "onset_above_band_gap_eV": 0.21, "onset_of_direct_absorption_at_10_per_μm_eV": 4.18, "direct_absorption_at_589_nm_per_μm": 0, "efficiency_of_an_ideal_solar_cell_0.5_μm_thick_by_direct_absorption_percent": 0.2}, "structure": {"cell": {"a": 6.879, "b": 7.032, "c": 9.505, "alpha": 73.39, "beta": 80.78, "gamma": 81.97}, "sites": [["K", "2i", 0.4296, 0.2122, 0.1344], ["U", "1a", 0, 0, 0], ["U", "2i", 0.1269, 0.5413, 0.8037], ["Te", "2i", 0.2021, 0.1206, 0.5982], ["Te", "2i", 0.3279, 0.6949, 0.3739], ["O", "2i", 0.0097, 0.3045, 0.0166], ["O", "2i", 0.1071, 0.399, 0.2738], ["O", "2i", 0.104, 0.8785, 0.4001], ["O", "2i", 0.1343, 0.2149, 0.769], ["O", "2i", 0.2171, 0.8605, 0.7174], ["O", "2i", 0.2494, 0.9332, 0.0543], ["O", "2i", 0.3031, 0.5329, 0.5694], ["O", "2i", 0.3662, 0.477, 0.8733], ["O", "2i", 0.4899, 0.887, 0.3797]], "relaxed_in": "r²SCAN", "starting_structure": "a measured one from the Crystallography Open Database"}, "ground_state": {"method": "r²SCAN", "program": "dft", "energy_above_hull_meV_per_atom": 0, "magnetic_order": "none"}, "notes_on_the_results": {"notes": ["Every transition is moved up by 1.49 eV, which makes the least direct gap 3.72 eV, as in HSE06. The band gap in HSE06 is 3.63 eV, and without phonons nothing is absorbed between the two.", "The transition across r²SCAN's least direct gap, at Γ, is forbidden or nearly so: its Kane energy 2|p|²/m is under 0.01 eV. The first transition at that point whose mean Kane energy is 1 eV or more lies 2.96 eV higher.", "Some polarisation reaches 1 per μm at 3.82 eV, and at 4.00 eV all of them do, a spread of 0.17 eV. The first polarisation lies at 4° from b and the last at 27° from a, 82° apart.", "Up to 11 eV, the mean ε₂, smoothed, has peaks of 2.3 at 4.6 eV and 4.3 at 8.4 eV.", "With an empty 5f shell, the real absorption can begin far under HSE06's gap. UO₃'s begins about 1 eV under it (Wei et al., Chem. Sci. 16, 6744, 2025), and uranyl salts absorb from 2.5 eV (Skrodzki et al., Sci. Rep. 8, 11629, 2018), though our HSE06 gives UO₂F₂ a gap of 5.0 eV. If p, d or f levels of uranium and Te form a band edge, spin–orbit coupling mixes them, which can brighten a weak or forbidden transition, though not one that parity forbids, and can shrink the spread between polarisations. r²SCAN misplaces the f levels of uranium, so the transitions from or to them are unreliable.", "Spin–orbit coupling, which is left out, narrows the least direct gap by 0.20 eV, and may move the onsets by as much.", "A uranyl group also absorbs light from about 2.5 eV (Skrodzki et al., 2018, Sci. Rep. 8, 11629), by an excitation within the group, which a band gap leaves out."]}, "run_times": {"this_property": ["HSE06 single point with band energies (27 atoms, 24 k-points, bands at 4 k-points): 3.1 min on 32 vCPUs (AMD EPYC).", "r²SCAN single point with independent-particle optics, 2 runs (27 atoms, 48 k-points): 32 s (1 k-point for the optics, 76 empty bands) and 12 min (125 empty bands) on 16 vCPUs.", "Together these used 5.1 vCPU-hours."]}}